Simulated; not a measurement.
{"formula": "Cr5Rh", "space_group": "P4/mmm", "property": "electric field gradients and quadrupole couplings", "method": {"name": "r²SCAN", "program": "dft", "known_error": "In our tests on 74 crystals, none a known magnet or with a U, 83 quadrupole couplings lay typically 10% from the measured ones, but small ones can be far off, and in four salts with nearly degenerate d orbitals Fe's Mössbauer splittings were mostly 1.6 to 3 times too large."}, "notes": ["The gradients are for atoms at rest. Vzz is the tensor's principal value of largest size. A coupling is the size of eQVzz/h, for the isotope's tabulated quadrupole moment Q (Stone, IAEA, INDC(NDS)-0833, 2021). A site's number counts its element's sites in the structure's order.", "The gradients are those of the magnetic state, whose order, uneven filling of the orbitals or slight distortion can give a site a gradient or an asymmetry that the structure's symmetry forbids. Where it makes a site's atoms differ, the largest is given. An NQR line leaves out the hyperfine field of that order, which would split it.", "The remaining notes are on the crystal's structure and ground state.", "r²SCAN puts the magnetic metals Cr, Fe and Co too low in energy beside many of their compounds, so one that has been made can seem unstable, most of all where that element is among its competing phases.", "r²SCAN can give a metal moments that are too large, or that the real one lacks, and can choose the wrong order.", "r²SCAN's large moments on Cr made several metals' volumes over 5% too large in our tests."], "caution": "Some of these results are doubtful; see the notes after them.", "structure": {"cell": {"a": 2.967, "c": 9.015}, "sites": [["Cr", "1a", 0, 0, 0], ["Cr", "2g", 0, 0, 0.3234], ["Cr", "2h", 0.5, 0.5, 0.1645], ["Rh", "1d", 0.5, 0.5, 0.5]], "relaxed_in": "r²SCAN", "starting_structure": "a calculated one from the Alexandria database"}, "values": {"sites": {"Cr1": {"Vzz_1e21_V_per_m2": 0.72, "asymmetry": 0.0, "Vzz_axis": "along c", "isotope": "53Cr", "quadrupole_coupling_size_MHz": 2.61, "highest_NQR_line_MHz": 1.3}, "Cr2": {"Vzz_1e21_V_per_m2": 0.31, "asymmetry": 0.0, "Vzz_axis": "along c", "isotope": "53Cr", "quadrupole_coupling_size_MHz": 1.14, "highest_NQR_line_MHz": 0.568}, "Cr3": {"Vzz_1e21_V_per_m2": 0.11, "asymmetry": 0.0, "Vzz_axis": "along c", "isotope": "53Cr", "quadrupole_coupling_size_MHz": 0.412, "highest_NQR_line_MHz": 0.206}, "Rh": {"Vzz_1e21_V_per_m2": 0.58, "asymmetry": 0.0}}}, "ground_state": {"method": "r²SCAN", "program": "dft", "energy_above_hull_meV_per_atom": 79, "magnetic_order": "ferrimagnetic"}, "notes_on_the_results": {"notes": ["At Cr2, a coarser mesh of k-points changes the gradient by 8%.", "At Cr3, a coarser mesh of k-points changes the gradient by 11%.", "By Löwdin's projections, Cr1's d orbitals hold 5.07 electrons, and dxy + dx²−y² − (dxz + dyz)/2 − dz² is +0.02, with z along the axis of Vzz; Cr2's d orbitals hold 5.01 electrons, and dxy + dx²−y² − (dxz + dyz)/2 − dz² is +0.03, with z along the axis of Vzz; Cr3's d orbitals hold 5.08 electrons, and dxy + dx²−y² − (dxz + dyz)/2 − dz² is −0.01, with z along the axis of Vzz. These counts move charge from anions to cations, so they compare only between sites with like neighbours, and to about 0.03 electron. A positive imbalance makes Vzz more positive, but uneven p orbitals, which aren't counted, often outweigh it.", "At Rh, a coarser mesh of k-points may change the gradient by up to a quarter, or by 0.04 × 10²¹ V/m² where it is small."]}, "run_times": {"this_property": ["r²SCAN single point with electric field gradients, 2 runs (6 atoms, spin-polarised): 32 s (2,250 k-points) and 48 s (4,800 k-points) on 16 vCPUs (AMD EPYC).", "r²SCAN single point (6 atoms, 1,152 k-points, spin-polarised): 58 s on 4 vCPUs (Intel Xeon).", "Together these used 25 vCPU-minutes."]}}